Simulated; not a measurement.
{"formula": "CaGa2O4", "space_group": "Pna2_1", "property": "point defect", "of": {"defect": "Li on Ca's site", "site": ["Ca", "4a", 0.1796, 0.4933, 0.0482]}, "method": {"name": "HSE06 supercell at one k-point, with the atoms held where r²SCAN left them after a search in PBEsol, and corrected for its size", "program": "VASP 6.6.1, with our DFT code for the band gap and the permittivities, and pydefect 0.10.1 for the correction", "known_error": "Only two deep acceptors' levels were checked, which were 0.06 and 0.13 eV deeper than measured; it binds localised holes less deeply than our study in r²SCAN, by up to 2 eV in the widest gaps."}, "notes": ["VASP then ran HSE06 on six of the defect's structures and on the perfect cell, with the atoms held. Those are the states that were stable in r²SCAN or might become so, and the hybrid hasn't tested any other charge. The valence-band top is the perfect cell's highest level, moved by r²SCAN's step from its k-point to the true top, and the gap of 4.9 eV is HSE06's by our DFT code.", "This Li has no valence electron left to give once the defect's charge is −1, so at +3 the further holes are on the host's atoms. Only the nearest neighbours are listed, so longer bonds may be left out.", "The remaining notes are on the crystal's structure and ground state.", "The gap in r²SCAN is typically 20 to 30% too narrow, by our tests."], "caution": "Some of these results are doubtful; see the notes after them.", "values": {"host_band_gap_eV": 4.87, "stable_charges": [3, 0, -1], "transition_levels": [{"charges": "+3/0", "above_valence_band_eV": 0.73, "below_conduction_band_eV": 4.14}, {"charges": "0/-1", "above_valence_band_eV": 1.19, "below_conduction_band_eV": 3.68}]}, "structure": {"cell": {"a": 10.329, "b": 7.727, "c": 9.133}, "sites": [["Ca", "4a", 0.1144, 0.0027, 0], ["Ca", "4a", 0.1796, 0.4933, 0.0482], ["Ga", "4a", 0.094, 0.6853, 0.6717], ["Ga", "4a", 0.1166, 0.2838, 0.6729], ["Ga", "4a", 0.129, 0.6917, 0.3448], ["Ga", "4a", 0.1517, 0.2399, 0.3458], ["O", "4a", 0.0314, 0.4764, 0.6081], ["O", "4a", 0.0423, 0.2404, 0.8529], ["O", "4a", 0.047, 0.1729, 0.1944], ["O", "4a", 0.0921, 0.1338, 0.5157], ["O", "4a", 0.1798, 0.6578, 0.8443], ["O", "4a", 0.1974, 0.4706, 0.3193], ["O", "4a", 0.2058, 0.7455, 0.5223], ["O", "4a", 0.2037, 0.7946, 0.1789]], "relaxed_in": "r²SCAN", "starting_structure": "a measured one from the Crystallography Open Database"}, "ground_state": {"method": "r²SCAN", "program": "our DFT code", "energy_above_hull_meV_per_atom": 0, "magnetic_order": "none"}, "notes_on_the_results": {"notes": ["Charges from +3 to −1 were calculated, in a supercell of 112 atoms whose images lie 12.0 Å apart. There, at one mean-value k-point, away from Γ, VASP relaxed 20 defect structures with PBEsol, and then, with r²SCAN, the best at each charge that the defect held. A relaxation stops, often at its first step in the second functional, once it is predicted to gain under 4 meV more in the first or 8 meV in the second, and that gain is counted. One that runs out of steps may have up to 50 meV left. The size correction (after Kumagai and Oba) uses a static permittivity of 10.7 to 12.6 by axis. Of two sites it is on the one that is lowest at a charge of −1, by 0.36 eV in PBEsol. Its other charges were started only there, and on another site its levels may differ.", "As the Fermi level rises through the gap, the defect's charge goes from +3 to 0, then −1. (+3/0) lies 0.73 eV above the valence-band top and 4.14 eV below the conduction-band bottom. It takes more than one electron at once (negative U), and there the charge +2 lies 0.83 eV higher and +1 lies 0.96 eV higher. (0/−1) lies 1.19 eV above the valence-band top and 3.68 eV below the conduction-band bottom.", "Counting from the valence-band top, the study from r²SCAN's energies, in the same gap, has (+3/0) unsettled at 0.47 eV; (0/−1) at 1.71 eV. That study's energy at a charge of 0 isn't plain r²SCAN's, whose self-interaction tends to spread a carrier. The trapped hole's energy is taken from its orbital, as calculated in the same structure without that carrier.", "At a charge of −1, it has 4 O at 1.97 to 2.38 Å, where Ca had 6 O at 2.26 to 2.63 Å (of which 3 O are now 3.24 to 3.33 Å away), and lies 0.7 Å off the site. At a charge of 0, with one unpaired electron and 91% of the atoms' spin on two O, it has 4 O at 1.95 to 2.27 Å, where Ca had 6 O at 2.26 to 2.63 Å (of which 3 O are now 3.30 to 3.57 Å away), and lies 0.8 Å off the site. At a charge of +3, it has 5 O at 1.93 to 2.63 Å, where Ca had 6 O at 2.26 to 2.63 Å (of which 1 O is now 2.92 Å away), and lies 0.7 Å off the site, and one O atom has moved 1.8 Å off its site, and two O have formed a bond of 1.45 Å.", "At a charge of +3, HSE06 leaves a force of 1.1 eV/Å, net of any in the perfect cell, on an atom, so that state might gain up to some tenths of an eV by relaxing. With self-interaction taken out, the study in r²SCAN traps a hole 1.71 eV from the valence-band top, at a charge of 0. Methods can differ by half an eV or more on such a carrier, even on one structure.", "At a charge of +1 at least one starting structure didn't settle, or rearranged the whole cell, and is left out.", "In the study in r²SCAN, the last hole at a charge of +3 is bound hardly more deeply, if at all, than one that traps itself in the perfect crystal, which gains 1.08 eV with its self-interaction avoided. So it may belong or pass to the host, and that charge may not be stable. HSE06 often makes so wide a gap too narrow, by a few tenths of an eV or, in the widest, by over 2 eV, so levels may lie further from one edge or both than is given, and one just inside the true gap may be missed."]}, "run_times": {"this_property": ["Our DFT code, r²SCAN single point (56 atoms, 3×3×3 k-mesh): 32 s on 4 vCPUs (AMD EPYC 9R05).", "Our DFT code, HSE06 single point (56 atoms, 8 k-points): 94 s on 32 vCPUs (AMD EPYC).", "Our DFT code, r²SCAN single point with band energies (56 atoms, 36 k-points, bands at 4 k-points): 30 s on 16 vCPUs (Intel Xeon).", "Our DFT code, r²SCAN DFPT Γ-point phonons, permittivity and Born charges with their ground state (56 atoms, 3×3×3 k-mesh, further k-points of its own for the field's response): 15 min on 16 vCPUs (Intel Xeon).", "pydefect, finite-size charge corrections, 38 runs: 2 to 5 s each on 4 vCPUs, summing to 2.0 min.", "Its runs, timed or not, include those on the perfect crystal, and the semilocal search for the defect's structures."]}}